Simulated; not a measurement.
{"formula": "BiAs3Se6", "space_group": "P2_1/m", "property": "phonon spectrum", "method": {"name": "harmonic phonons by finite displacements in r²SCAN+rVV10", "program": "The DFT code for the forces and phonopy 4.13 for the interpolation, with our own scripts for the force constants and sums", "known_error": "In our tests of r²SCAN on insulators without moments, the highest optical frequency at Γ, without any longitudinal shift, was typically 1.3% from the measured one (91 crystals) and the entropy at 298 K 1.2% (62), with nine in ten within about 6 and 4%, but one soft polar mode was 30% too low."}, "notes": ["The force constants are from frozen waves at 8 distinct wavevectors, on a superlattice that is at least 7 Å across.", "The LO–TO splitting is from Born charges and ε∞ found by perturbation theory with r²SCAN.", "The optical frequencies at Γ are without the shift of the longitudinal modes.", "The sums over the modes are given whether or not the crystal survives to each temperature, and leave out anharmonicity and thermal expansion.", "An instability between the calculated wavevectors could be missed, as could a weak one to a uniform strain.", "The Debye temperature is that of a Debye spectrum with the same mean frequency, and can lie far from the usual one, which rests on the sound waves.", "The dispersion's lines are in the reciprocal axes of the conventional cell, and run from Γ up to the wave that doubles the primitive cell. A point with * is interpolated, which is least sure for the lowest branches, and can make a real mode imaginary. At ζ = 0 the longitudinal modes have their shift for that direction. On a superlattice under 10 Å across, a low mode with * can be off by half or more, as one was in our test of HfVGe. Here the interpolation may well make the lowest modes too soft.", "Wavevectors q are in the reciprocal axes of the conventional cell.", "The vibrations are calculated without spin–orbit coupling, which can shift them with such heavy atoms.", "The remaining notes are on the crystal's structure and ground state.", "With spin–orbit coupling a gap in r²SCAN+rVV10 is usually too narrow, so it needn't be nearer the real one than the gap without."], "caution": "Some of these results are doubtful; see the notes after them.", "values": {"has_imaginary_modes": false, "highest_frequency_cm-1": 260, "optical_frequencies_at_gamma_cm-1": [19, 26, 35, 38, 39, 41, 50, 55, 55, 56, 59, 63, 63, 65, 68, 72, 78, 79, 84, 90, 92, 95, 101, 102, 108, 108, 109, 122, 123, 124, 126, 131, 131, 137, 140, 140, 142, 144, 145, 152, 152, 154, 157, 169, 175, 175, 191, 209, 210, 215, 219, 233, 234, 244, 244, 247, 257], "highest_longitudinal_frequency_at_gamma_cm-1": 259, "frequencies_at_zone_boundary_cm-1": {"q = (0, 0, 1/2)": [11, 14, 19, 19, 30, 31, 38, 39, 47, 48, 52, 52, 55, 60, 60, 62, 67, 69, 72, 76, 79, 82, 90, 93, 95, 104, 104, 108, 108, 108, 124, 124, 128, 129, 129, 130, 140, 140, 141, 142, 144, 147, 152, 153, 153, 160, 171, 172, 183, 188, 210, 212, 216, 217, 233, 234, 245, 246, 247, 258], "q = (1/2, 0, 0)": [13, 16, 22, 27, 30, 31, 36, 42, 44, 48, 50, 51, 54, 57, 64, 64, 68, 68, 69, 79, 84, 90, 92, 93, 96, 99, 103, 105, 108, 121, 123, 124, 126, 130, 132, 132, 138, 140, 140, 144, 144, 152, 152, 153, 157, 161, 172, 173, 185, 194, 211, 211, 218, 223, 229, 235, 243, 246, 247, 257], "q = (1/2, 0, 1/2)": [21, 23, 25, 26, 29, 38, 40, 42, 45, 45, 52, 54, 55, 59, 61, 62, 64, 65, 71, 79, 83, 90, 92, 93, 98, 101, 103, 105, 108, 122, 123, 124, 126, 130, 132, 135, 136, 140, 141, 144, 144, 152, 152, 153, 156, 158, 171, 175, 177, 194, 208, 211, 218, 218, 232, 234, 243, 245, 249, 260], "q = (0, 1/2, 1/2)": [35, 35, 41, 41, 55, 55, 65, 65, 66, 66, 68, 68, 74, 74, 81, 81, 85, 85, 89, 89, 95, 95, 98, 98, 108, 108, 113, 113, 118, 118, 123, 123, 130, 130, 139, 139, 142, 142, 146, 146, 147, 147, 155, 155, 161, 161, 164, 164, 173, 173, 186, 186, 190, 190, 212, 212, 236, 236, 246, 246], "q = (0, 1/2, 0)": [36, 36, 43, 43, 54, 54, 62, 62, 65, 65, 67, 67, 75, 75, 83, 83, 88, 88, 88, 88, 93, 93, 101, 101, 108, 108, 113, 113, 117, 117, 122, 122, 130, 130, 139, 139, 142, 142, 144, 144, 150, 150, 154, 154, 163, 163, 164, 164, 172, 172, 183, 183, 193, 193, 212, 212, 237, 237, 245, 245], "q = (1/2, 1/2, 0)": [38, 38, 41, 41, 54, 54, 60, 60, 67, 67, 71, 71, 77, 77, 81, 81, 85, 85, 93, 93, 98, 98, 99, 99, 105, 105, 113, 113, 120, 120, 126, 126, 127, 127, 138, 138, 140, 140, 146, 146, 147, 147, 155, 155, 162, 162, 165, 165, 173, 173, 185, 185, 190, 190, 214, 214, 237, 237, 245, 245], "q = (1/2, 1/2, 1/2)": [38, 38, 42, 42, 52, 52, 63, 63, 66, 66, 70, 70, 75, 75, 84, 84, 87, 87, 90, 90, 97, 97, 101, 101, 106, 106, 115, 115, 121, 121, 125, 125, 126, 126, 138, 138, 140, 140, 146, 146, 148, 148, 154, 154, 162, 162, 165, 165, 172, 172, 184, 184, 190, 190, 213, 213, 236, 236, 246, 246]}, "dispersion_cm-1": {"(ζ, 0, 0)": {"ζ = 0": [0, 0, 0, 20, 26, 35, 38, 41, 41, 55, 55, 56, 59, 61, 63, 63, 65, 68, 78, 79, 84, 88, 91, 92, 95, 102, 102, 108, 109, 110, 123, 124, 126, 131, 131, 133, 139, 140, 142, 144, 145, 152, 152, 154, 157, 159, 169, 175, 186, 196, 209, 210, 219, 222, 233, 234, 244, 245, 247, 257], "ζ = 1/4*": [6, 17, 21, 22, 25, 32, 34, 41, 45, 47, 53, 56, 58, 59, 63, 63, 67, 69, 72, 79, 84, 90, 93, 93, 95, 100, 101, 106, 108, 117, 124, 124, 126, 130, 132, 135, 138, 140, 141, 143, 144, 152, 152, 153, 157, 160, 170, 174, 186, 195, 210, 211, 219, 222, 231, 235, 244, 246, 247, 257], "ζ = 1/2": [13, 16, 22, 27, 30, 31, 36, 42, 44, 48, 50, 51, 54, 57, 64, 64, 68, 68, 69, 79, 84, 90, 92, 93, 96, 99, 103, 105, 108, 121, 123, 124, 126, 130, 132, 132, 138, 140, 140, 144, 144, 152, 152, 153, 157, 161, 172, 173, 185, 194, 211, 211, 218, 223, 229, 235, 243, 246, 247, 257]}, "(0, ζ, 0)": {"ζ = 0": [0, 0, 0, 19, 27, 35, 38, 39, 41, 50, 55, 55, 56, 59, 63, 63, 68, 69, 72, 79, 83, 84, 91, 95, 101, 102, 108, 108, 109, 116, 122, 124, 124, 131, 131, 137, 139, 140, 142, 144, 145, 152, 152, 154, 157, 169, 175, 175, 191, 193, 209, 210, 215, 219, 233, 234, 244, 244, 247, 257], "ζ = 1/4*": [21, 22, 24, 41, 42, 44, 48, 56, 58, 59, 68, 70, 72, 77, 79, 80, 82, 82, 88, 91, 91, 98, 103, 109, 112, 113, 117, 119, 120, 121, 127, 128, 129, 129, 130, 133, 140, 141, 142, 144, 152, 154, 159, 162, 164, 166, 168, 169, 178, 185, 189, 192, 193, 198, 214, 220, 234, 239, 242, 250], "ζ = 1/2": [36, 36, 43, 43, 54, 54, 62, 62, 65, 65, 67, 67, 75, 75, 83, 83, 88, 88, 88, 88, 93, 93, 101, 101, 108, 108, 113, 113, 117, 117, 122, 122, 130, 130, 139, 139, 142, 142, 144, 144, 150, 150, 154, 154, 163, 163, 164, 164, 172, 172, 183, 183, 193, 193, 212, 212, 237, 237, 245, 245]}, "(0, 0, ζ)": {"ζ = 0": [0, 0, 0, 22, 26, 35, 38, 39, 41, 52, 55, 55, 56, 59, 63, 63, 65, 68, 72, 78, 79, 84, 91, 92, 95, 102, 103, 108, 108, 109, 123, 124, 126, 129, 131, 131, 140, 140, 142, 143, 144, 148, 152, 152, 154, 157, 169, 175, 179, 191, 210, 210, 216, 219, 234, 234, 244, 247, 247, 258], "ζ = 1/4*": [7, 9, 15, 23, 23, 34, 37, 39, 43, 52, 52, 54, 56, 59, 62, 63, 66, 68, 70, 78, 78, 83, 90, 93, 95, 103, 104, 107, 108, 109, 124, 124, 127, 130, 130, 131, 140, 140, 141, 142, 144, 147, 152, 153, 153, 158, 170, 174, 181, 190, 210, 211, 215, 218, 234, 234, 245, 247, 247, 258], "ζ = 1/2": [11, 14, 19, 19, 30, 31, 38, 39, 47, 48, 52, 52, 55, 60, 60, 62, 67, 69, 72, 76, 79, 82, 90, 93, 95, 104, 104, 108, 108, 108, 124, 124, 128, 129, 129, 130, 140, 140, 141, 142, 144, 147, 152, 153, 153, 160, 171, 172, 183, 188, 210, 212, 216, 217, 233, 234, 245, 246, 247, 258]}}, "density_of_states": {"bin_width_cm-1": 20, "percent_of_modes": [1, 6, 9, 12, 10, 11, 14, 11, 8, 6, 4, 4, 4]}, "mean_frequency_cm-1": 124, "mean_frequency_by_element_cm-1": {"Bi": 70, "As": 135, "Se": 127}, "debye_temperature_of_the_mean_frequency_K": 237, "widest_gap_cm-1": 0, "zero_point_energy_meV_per_atom": 23.0, "vibrational_free_energy_meV_per_atom": {"50 K": 22, "100 K": 15, "200 K": -12, "298 K": -50, "600 K": -211, "1000 K": -485}, "vibrational_entropy_J_per_K_mol_atoms": {"50 K": 7.4, "100 K": 17.9, "200 K": 32.6, "298 K": 42.1, "600 K": 59.2, "1000 K": 71.8}, "isochoric_heat_capacity_J_per_K_mol_atoms": {"50 K": 11.0, "100 K": 18.9, "200 K": 23.1, "298 K": 24.1, "600 K": 24.7, "1000 K": 24.9}, "isochoric_specific_heat_at_298_K_J_per_g_K": 0.265, "mean_on_site_force_constant_N_per_m": {"Bi": 87, "As": 102, "Se": 87}, "rms_displacement_along_one_axis_at_298_K_Å": null, "rms_displacement_along_one_axis_at_0_K_Å": null, "rms_displacement_by_axis_at_298_K_Å": null}, "structure": {"cell": {"a": 11.719, "b": 3.839, "c": 12.047, "beta": 108.46}, "sites": [["Bi", "2e", 0.1729, 0.25, 0.5016], ["As", "2e", 0.3637, 0.25, 0.9472], ["As", "2e", 0.5997, 0.25, 0.6326], ["As", "2e", 0.9162, 0.25, 0.1572], ["Se", "2e", 0.1398, 0.25, 0.9868], ["Se", "2e", 0.2478, 0.25, 0.2969], ["Se", "2e", 0.5604, 0.25, 0.8958], ["Se", "2e", 0.6031, 0.25, 0.4345], ["Se", "2e", 0.7398, 0.25, 0.2204], ["Se", "2e", 0.9836, 0.25, 0.6299]], "relaxed_in": "r²SCAN+rVV10", "starting_structure": "a calculated one from the Alexandria database"}, "ground_state": {"method": "r²SCAN+rVV10", "program": "dft", "energy_above_hull_meV_per_atom": 34, "magnetic_order": "none"}, "notes_on_the_results": {"notes": ["No mode is imaginary at the wavevectors that were calculated. Between them the interpolation dips to 12i cm⁻¹ in a few modes, which is probably its own error. Calculated directly at q = (1/2, 1/6, −1/2), where it gave 12i, the lowest mode is 23 cm⁻¹.", "The zone's boundary is listed only where a wave doubles the cell. The softest mode there has 51% of its kinetic energy on Se, 33% on Bi and 16% on As, and moves the atoms mostly along b.", "The spectrum has no gap wider than 6 cm⁻¹.", "The displacements are unsettled and may be far off, and the sums at 50 to 200 K are less sure than the rest, since they rest on the longest waves, which the interpolation makes too soft.", "The remaining notes are on the crystal's structure and ground state.", "The ground state's band edges weren't searched for again with spin–orbit coupling, so its gap with that may be too wide.", "Spin–orbit coupling narrows the gap in r²SCAN+rVV10 little, if at all. In our tests on such compounds of Pb, Bi or Po, that gap was typically 20 to 30% narrower than HSE06's, which may itself be too wide."]}, "run_times": {"this_property": ["r²SCAN+rVV10 single point, 177 runs: from 28 s (20 atoms, 128 k-points) to 9.0 min (120 atoms, 24 k-points) on 16 vCPUs, summing to 6.5 h.", "r²SCAN DFPT permittivity and Born charges with their ground state (20 atoms, 48 k-points, 144-point k-mesh for the density and further k-points of its own for the field's response): 8.1 min on 16 vCPUs (AMD EPYC).", "phonopy, phonon spectrum and thermal properties from given force constants (20 atoms): 4 s on 4 vCPUs (AMD EPYC).", "phonopy, phonon density of states from given force constants (20 atoms): 3 s on 4 vCPUs (AMD EPYC).", "phonopy, phonon dispersion from given force constants (20 atoms): 2 s on 4 vCPUs (AMD EPYC).", "Together these used 106 vCPU-hours."]}}